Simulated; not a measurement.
{"formula": "SiC", "space_group": "P3m1", "property": "point defect", "of": {"defect": "C vacancy", "site": ["C", "1c", "2/3", "1/3", 0.9503]}, "method": {"name": "DD-RSH-CAM supercell at one k-point, with the atoms held where r²SCAN left them after a search in PBEsol, and corrected for its size", "program": "VASP 6.6.1, with our DFT code for the band gap and the permittivities, and pydefect 0.10.1 for the correction", "known_error": "Seven anion vacancies' levels were 0.2 eV from measured ones on average."}, "notes": ["The remaining notes are on the crystal's structure and ground state.", "The gap in r²SCAN is typically 20 to 30% too narrow, by our tests."], "caution": "Some of these results are doubtful; see the notes after them.", "values": {"host_band_gap_eV": 2.86, "stable_charges": [2, 1, 0], "transition_levels": [{"charges": "+2/+1", "above_valence_band_eV": 1.76, "below_conduction_band_eV": 1.1}, {"charges": "+1/0", "above_valence_band_eV": 1.9, "below_conduction_band_eV": 0.96}]}, "structure": {"cell": {"a": 3.078, "c": 12.593}, "sites": [["Si", "1a", 0, 0, 0], ["Si", "1a", 0, 0, 0.4005], ["Si", "1b", "1/3", "2/3", 0.2001], ["Si", "1b", "1/3", "2/3", 0.6005], ["Si", "1c", "2/3", "1/3", 0.8003], ["C", "1a", 0, 0, 0.15], ["C", "1a", 0, 0, 0.5509], ["C", "1b", "1/3", "2/3", 0.3505], ["C", "1b", "1/3", "2/3", 0.7505], ["C", "1c", "2/3", "1/3", 0.9503]], "relaxed_in": "r²SCAN", "starting_structure": "a calculated one from the Materials Project"}, "ground_state": {"method": "r²SCAN", "program": "our DFT code", "energy_above_hull_meV_per_atom": 0, "magnetic_order": "none"}, "notes_on_the_results": {"notes": ["Charges from +4 to −2 were calculated, in a supercell of 120 atoms whose images lie 10.7 Å apart. There, at one mean-value k-point, away from Γ, VASP relaxed 20 defect structures with PBEsol, and then, with r²SCAN, the best at each charge that the defect held. A relaxation stops, often at its first step in the second functional, once it is predicted to gain under 4 meV more in the first or 8 meV in the second, and that gain is counted. One that runs out of steps may have up to 50 meV left. The size correction (after Kumagai and Oba) uses a static permittivity of 9.8 to 10.2 by axis. Of three sites it is on the one that is lowest at a charge of +4, by 0.23 and 0.26 eV in PBEsol. Its other charges were started only there, and on another site its levels may differ. Of the five sites that C has, only three were calculated.", "VASP then ran DD-RSH-CAM on five of the defect's structures and on the perfect cell, with the atoms held. Those are the states that were stable in r²SCAN or might become so, and the hybrid hasn't tested any other charge. The valence-band top is the perfect cell's highest level, moved by r²SCAN's step from its k-point to the true top, and the gap of 2.9 eV is DD-RSH-CAM's by our DFT code. DD-RSH-CAM's share of exact exchange falls from 100% at short range to 15% at long range, which is the inverse of the crystal's electronic permittivity, and is half way between at 0.3 Å.", "As the Fermi level rises through the gap, the defect's charge goes from +2 to +1, then 0. (+2/+1) lies 1.76 eV above the valence-band top and 1.10 eV below the conduction-band bottom. (+1/0) lies 1.90 eV above the valence-band top and 0.96 eV below the conduction-band bottom. No negative state was found to be stable in the gap (though the crossing (0/−1) lies only 0.12 eV inside the conduction band).", "Counting from the valence-band top, the study from r²SCAN's energies, in HSE06's gap of 2.6 eV, has (+2/+1) at 1.62 eV; (+1/0) at 1.88 eV. That puts (+2/+1) 1.01 eV and (+1/0) 0.75 eV below HSE06's conduction-band bottom.", "At a charge of +2, its 4 nearest Si (at first 1.89 Å away) move about 0.1 Å outwards. At a charge of +1, with one unpaired electron and 54% of the atoms' spin on four Si, its 4 nearest Si (at first 1.89 Å away) move about 0.05 Å outwards. At a charge of 0, its 4 nearest Si (at first 1.89 Å away) move about 0.05 Å inwards.", "The charge +1 is stable by only 0.07 eV, which is within this method's error, so it may not be stable at all.", "Another form of this crystal is 1 meV per atom lower, so this one may be unstable to a distortion that this supercell can't hold.", "The remaining notes are on the crystal's structure and ground state.", "Another structure of this formula is level with the crystal within the error of its estimate. The estimate rests on a stored DFT result in VASP's r²SCAN, shifted by a fit to the scale of our DFT code's r²SCAN. Only the shift depends on a structure that a learned potential relaxed."]}, "run_times": {"this_property": ["Our DFT code, r²SCAN DFPT permittivity and Born charges with their ground state (10 atoms, 144 k-points, further k-points of its own for the field's response): 10 s on 16 vCPUs (AMD EPYC).", "Our DFT code, RPA@r²SCAN dielectric matrix at one q-point with its ground state (10 atoms, 9 k-points, 928 empty bands, 150 eV screening cutoff): 17 s on 16 vCPUs (AMD EPYC).", "Our DFT code, DD-RSH-CAM single point (10 atoms, 144 k-points): 21 s on 16 vCPUs (AMD EPYC).", "Our DFT code, DD-RSH-CAM's screened stand-in single point with band energies (10 atoms, 144 k-points, bands at 1 k-point): 26 s on 16 vCPUs (AMD EPYC).", "Our DFT code, r²SCAN single point (10 atoms, 144 k-points): 7 s on 4 vCPUs (AMD EPYC).", "Our DFT code, HSE06 single point with band energies (10 atoms, 144 k-points, bands at 1 k-point): 27 s on 16 vCPUs (AMD EPYC).", "Our DFT code, r²SCAN single point with band energies (10 atoms, 225 k-points, bands at 4 k-points): 5 s on 4 vCPUs (AMD EPYC).", "Our DFT code, r²SCAN DFPT Γ-point phonons, permittivity and Born charges with their ground state (10 atoms, 144 k-points, further k-points of its own for the field's response): 15 s on 16 vCPUs (AMD EPYC).", "pydefect, finite-size charge corrections, 25 runs: 2 to 3 s each on 4 vCPUs, summing to 60 s.", "Its runs, timed or not, include those on the perfect crystal, and the semilocal search for the defect's structures."]}}